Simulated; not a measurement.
{"material": "amorphous Ba₀.₇Nb₀.₃O₁.₄₅ on GaN", "family": "amorphous insulators on GaN and silicon carbide", "design": {"channel": "GaN", "host": "Ba", "guest": "Nb", "share": 0.3, "nitrogen": 0}, "what": "band alignment of amorphous Ba₀.₇Nb₀.₃O₁.₄₅ on GaN(0001)", "method": "The line-up is the mean of 9 stacks in r²SCAN, and the insulator's edges are the median of 6 vibrating cells in dielectric-dependent PBE0. All were quenched with the learned potential PET-MAD. The channel's edges are HSE06's, with spin–orbit coupling. The code is our DFT code, but for the channel's lattice and spin–orbit shift and the permittivity, which are VASP's. The interfaces are abrupt, with no interlayer. A stack has a gap if r²SCAN gives it over 0.3 eV at its one k-point. The others are averaged in, and the barriers are unsound if they are the majority. VASP is version 6.6.1, in our patched build r9 for the channel, and our patched build r10 for the permittivity. Stacks and cells of the glass are tested by their structures, with limits of our own, and those that fail are left out of the means. A stack fails if no chain of bonds leads through its insulator, if it holds a molecule of N₂, or if it partly crystallised. A cell of the glass fails for either of the last two reasons, and also counts as partly crystallised if neighbouring cations' bond-order vectors q₆ overlap by over 0.5 on average. One with a bond between two anions is also run in r²SCAN on 2×2×2 k-points, and fails unless it has a gap of at least 0.5 eV there. Any that fail several tests are counted under only one. The method's own check against measurements was made without these tests. In 2 of the 6 cells of the glass that count, the relaxation stopped with a force of over 0.1 eV/Å left. The largest is 0.22 eV/Å. PET-MAD gives forces in two ways, as the gradient of its energy and by a quicker direct prediction, which needn't agree with it. The glass alone was quenched with the gradient. The stacks, and the glasses in the method's own check against measurements, were quenched with the direct forces. On average, the middles of the stacks' films are 82% as dense as the glass. The optical permittivity is from r²SCAN in VASP.", "check_against_measurements": {"summary": "Barriers for holes were compared with 18 photoemission values from three groups, mostly of simple oxides on GaN. A change of insulator within one group's values was 0.63 eV off, against 1.03 eV for predicting no change, but among the metal oxides alone it was hardly better than predicting no change. Barriers for electrons failed the same check (1.6 eV off, no better than no change), and oxynitrides, the interface's own dipole and the other properties are unchecked.", "properties": {"barrier for holes": {"bar": "missed, with an error in a change of 0.63 eV, where 0.5 was allowed and predicting no change gives 1.03", "least_change_taken_as_resolved": "0.65 eV"}}, "failed": {"barrier for electrons": "an error in a change of 1.63 eV, against a bar of 0.50 and 1.60 for predicting no change"}}, "known_limit": "Against 12 measured cases on GaN and SiC, ten of this method's conduction edges were within about 0.8 eV, as often high as low. MgO's was about 3 eV too low, and that of an oxide of Al and Ti 1.5 eV too high. So a change in the barrier for electrons between insulators was no better than predicting none.", "caveats": ["By our own rule, a cell is partly crystallised if its cations' strongest Bragg peak is over half a perfect crystal's. Glassy ones have 0.15 to 0.4 of it, and some lie between.", "The hybrid's gaps of these glasses can miss those of real films by about 2 eV either way. Silica's is 9.9 eV against a measured 8.9 (Afanas'ev and Stesmans, 2000), and MgO's barriers on GaN are 2.3 eV for holes and 0.1 for electrons, against a measured 1.2 and 2.8 (Supardan and colleagues, 2019)."], "percent_of_stacks_with_a_gap": 100.0, "channel_gap_ev": 3.154, "values": {"electron_barrier_ev": 1.779, "hole_barrier_ev": 0.344, "insulator_gap_ev": 5.277, "density_g_cm3": 4.702, "optical_permittivity": 3.237}, "standard_errors_of_sampling": {"electron_barrier_ev": 0.143, "hole_barrier_ev": 0.145, "insulator_gap_ev": 0.107, "density_g_cm3": 0.096, "optical_permittivity": 0.053}, "tests_of_the_structures": {"stacks": {"calculated": 10, "passed": 9, "partly_crystallised": 1}, "cells_of_the_glass": {"calculated": 6, "passed": 6}}, "definitions": "The barrier for holes is the channel's valence edge less the insulator's, and that for electrons is the insulator's conduction edge less the channel's. By our own rule, the glass's valence edge passes over one filled level for every 20 anions, which in oxides usually puts it 0.2 to 0.7 eV under the highest, and with nitrogen can put it further. Its conduction edge passes over up to as many empty levels that are spread over fewer than ten atoms.", "run_times": ["r²SCAN and HSE06 on the channel's crystal in our DFT code (4 atoms): 11 s on 16 vCPUs (Intel Xeon).", "melt and quench of the insulator on the channel with PET-MAD, 10 runs (275 atoms): 850 to 1,820 s each on 16 vCPUs (AMD EPYC, Intel Xeon).", "r²SCAN relaxation of the stack in our DFT code, 10 runs (365 atoms): 582 to 1,491 s each on 16 vCPUs (Intel Xeon).", "melt, quench and vibrations of the glass with PET-MAD, on its energy's gradient, 6 runs (98 atoms): 3,150 to 3,207 s each on 4 vCPUs (AMD EPYC).", "r²SCAN relaxation of the glass in our DFT code, 6 runs (98 atoms): 204 to 1,724 s each on 16 vCPUs (AMD EPYC, Intel Xeon).", "levels of the glass in our DFT code, once with HSE06 and twice with dielectric-dependent PBE0, 6 runs (98 atoms): 315 to 593 s each on 16 vCPUs (AMD EPYC)."]}